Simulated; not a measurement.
{"formula": "ZnNi2O4", "space_group": "P1", "property": "orbital make-up of the electronic states", "method": {"name": "r²SCAN+U (U = 2.4 eV on Ni), with Löwdin's projections of the states", "program": "our DFT code", "known_error": "In our tests on eleven compounds of Cr to Ni, VASP's U, which acts on other orbitals than our DFT code's, gave the d states 1 to 9 points more of the valence edge, in one made the lowest empty state another band's, and moved the d states' centre up by up to 0.4 eV and the anion's p down by up to 0.6 in the five where those were compared, while another choice of orbitals often changes a share by 10 to 60% of itself."}, "notes": ["Our DFT code projects the states on free atoms' orbitals, made orthogonal by Löwdin's method, and our own script averages over energy, so counts and shares are approximate.", "A shell's centre is the mean energy of the middle 80% of its filled states, over all its element's atoms, and its marks are the means around their 10% and 90% points. Its count includes its share of the bonds, so a formally empty shell has one too.", "What a shell has below the lowest energy that is counted, as in the 2s bands of N, O and F, is left out, so its count can be short.", "In our tests against measurement (in arXiv:1505.05245 and arXiv:2007.11150), r²SCAN put the d states of Zn and Cd 1.6 to 3.2 eV too high.", "Energies are from the valence-band top, and states are counted down to −12 eV, or −17 for Zn 3d. A shell may have gaps between its marks, so its centre is a mean and needn't be a level. Weight in a distant band can pull a mark far out, and the centre too.", "The U lowers the filled states of the shell that it acts on and raises the empty ones, so these figures depend on its size.", "The shares of the highest filled and the lowest empty state are means over any states that are degenerate with them. Those within 0.3 eV can differ, since a flatter band nearby can outweigh that state.", "The rest of the states lies in shells that aren't named, such as most elements' outer s, or in no orbital, as between the atoms. Most metals' empty p shells aren't projected on, so their neighbours' counts and shares take in part of that weight.", "The remaining notes are on the crystal's structure and ground state.", "In our tests on oxides of divalent Mn or Ni, the gap in r²SCAN with a U was mostly too narrow, by up to 1.8 eV.", "r²SCAN+U can choose the wrong magnetic order, or give one to a crystal that really has none."], "caution": "The crystal's structure or ground state is in some doubt; see the notes after the results.", "values": {"filled_shells": {"Zn 3d": {"electrons_per_atom": 9.9, "centre_eV": -5.24, "lower_mark_eV": -6.5, "upper_mark_eV": -3.1}, "Ni 3d": {"electrons_per_atom": 8.1, "centre_eV": -3.76, "lower_mark_eV": -6.3, "upper_mark_eV": -1.6}, "O 2p": {"electrons_per_atom": 5.1, "centre_eV": -3.92, "lower_mark_eV": -6.7, "upper_mark_eV": -1.2}}, "shares_within_0.3_eV_of_the_valence_band_top_percent": {"O 2p": 67, "Ni 3d": 28, "Zn 3d": 3, "the rest": 2}, "shares_within_0.3_eV_of_the_conduction_band_bottom_percent": {"O 2p": 49, "Ni 3d": 43, "Zn 3d": 1, "the rest": 7}, "shares_of_the_highest_filled_state_percent": {"O 2p": 66, "Ni 3d": 29, "Zn 3d": 3, "the rest": 2}, "shares_of_the_lowest_empty_state_percent": {"O 2p": 51, "Ni 3d": 40, "Zn 3d": 2, "the rest": 7}, "other_spins_edge_below_the_valence_band_top_eV": 0.62, "other_spins_edge_above_the_conduction_band_bottom_eV": 0.53, "top_and_bottom_have_opposite_spins": false}, "structure": {"cell": {"a": 5.789, "b": 5.794, "c": 14.266, "alpha": 89.31, "beta": 89.94, "gamma": 59.99}, "sites": [["Zn", "1a", 0, 0, 0], ["Zn", "1a", -0.0086, 0.9941, 0.6167], ["Zn", "1a", 0.0009, 0.9852, 0.2354], ["Zn", "1a", 0.327, 0.3345, 0.3326], ["Zn", "1a", 0.6482, 0.6676, 0.6656], ["Zn", "1a", 0.646, 0.6518, 0.9021], ["Ni", "1a", -0.0024, 0.4931, 0.1179], ["Ni", "1a", 0.1485, 0.1601, 0.7858], ["Ni", "1a", 0.1481, 0.6595, 0.7848], ["Ni", "1a", 0.3232, 0.326, 0.9512], ["Ni", "1a", 0.3308, 0.8272, 0.4497], ["Ni", "1a", 0.3348, 0.3206, 0.5706], ["Ni", "1a", 0.4979, 0.4918, 0.1169], ["Ni", "1a", 0.4988, 0.9926, 0.1173], ["Ni", "1a", 0.6614, 0.6599, 0.2831], ["Ni", "1a", 0.6497, 0.1586, 0.7843], ["Ni", "1a", 0.8299, 0.8267, 0.449], ["Ni", "1a", 0.8305, 0.3277, 0.4493], ["O", "1a", -0.0028, 0.0053, 0.8635], ["O", "1a", 0.024, 0.9814, 0.3717], ["O", "1a", 0.0152, 0.4717, 0.8569], ["O", "1a", 0.1804, 0.1795, 0.0485], ["O", "1a", 0.1555, 0.6837, 0.5209], ["O", "1a", 0.1542, 0.1402, 0.5211], ["O", "1a", 0.1833, 0.629, 0.0448], ["O", "1a", 0.2863, 0.8461, 0.7156], ["O", "1a", 0.2972, 0.3114, 0.7054], ["O", "1a", 0.3461, 0.3386, 0.1956], ["O", "1a", 0.3646, 0.8032, 0.1875], ["O", "1a", 0.464, 0.0235, 0.8573], ["O", "1a", 0.4657, 0.4718, 0.8539], ["O", "1a", 0.5086, 0.5171, 0.3785], ["O", "1a", 0.5081, 0.9634, 0.3765], ["O", "1a", 0.6316, 0.1807, 0.0452], ["O", "1a", 0.6354, 0.6733, 0.5286], ["O", "1a", 0.6494, 0.6456, 0.0388], ["O", "1a", 0.6907, 0.1451, 0.5182], ["O", "1a", 0.8112, 0.3557, 0.1898], ["O", "1a", 0.8155, 0.8067, 0.1879], ["O", "1a", 0.8332, 0.2991, 0.7133], ["O", "1a", 0.8319, 0.8453, 0.7139], ["O", "1a", 0.9615, 0.5136, 0.3783]], "relaxed_in": "r²SCAN+U (U = 2.4 eV on Ni)", "starting_structure": "a calculated one from the Materials Project"}, "ground_state": {"method": "r²SCAN+U", "program": "our DFT code", "energy_above_hull_meV_per_atom": 23, "magnetic_order": "ferrimagnetic"}, "notes_on_the_results": {"notes": ["The remaining notes are on the crystal's structure and ground state.", "The crystal lies 23 meV per atom above another structure of this formula, one from the Materials Project in space group I4_1/a.", "The electrons with a U may settle in several states, and this is the lowest that a search found in this cell."]}, "run_times": {"this_property": ["Our DFT code, r²SCAN+U single point with density of states (42 atoms, 108 k-points, 484-point k-mesh for the density of states, spin-polarised): 24 min on 16 vCPUs (AMD EPYC)."]}}